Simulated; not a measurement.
{"formula": "Zn2P2S6", "space_group": "C2/m", "property": "self-trapping of a carrier as a small polaron", "of": {"carrier": "hole"}, "method": {"name": "r²SCAN+rVV10 supercell at one k-point, searched from several distortions in PBEsol, with the carrier's self-interaction avoided by taking its energy from an orbital of the distorted, neutral cell and its forces from a run with a twentieth of it, and corrected for the cell's size", "program": "VASP 6.6.1, with our DFT code for the permittivities, and pydefect 0.10.1 for the correction", "known_error": "In 34 cases in oxides and halides, of which only three were free holes, it agreed with measurement on whether a carrier traps itself."}, "notes": ["A starting distortion around a single atom was calculated for S, and for no other element.", "The remaining notes are on the crystal's structure and ground state.", "The gap in r²SCAN+rVV10 is typically 20 to 30% too narrow, by our tests."], "values": {"trapping_energy_eV": 0.0}, "structure": {"cell": {"a": 5.946, "b": 10.297, "c": 6.758, "beta": 106.93}, "sites": [["Zn", "4g", 0, 0.1674, 0], ["P", "4i", 0.4434, 0, 0.8303], ["S", "4i", 0.2505, 0, 0.2462], ["S", "8j", 0.2474, 0.3345, 0.2474]], "relaxed_in": "r²SCAN+rVV10", "starting_structure": "a calculated one from the Materials Project"}, "ground_state": {"method": "r²SCAN+rVV10", "program": "our DFT code", "energy_above_hull_meV_per_atom": 0, "magnetic_order": "none"}, "notes_on_the_results": {"notes": ["The supercell has 50 atoms, and its images lie 10.2 Å apart. In that cell, at one mean-value k-point, away from Γ, VASP relaxed five starting distortions with PBEsol, and then with r²SCAN+rVV10 the lowest that stayed localised and the likeliest that didn't. In r²SCAN+rVV10, at that k-point, the undistorted cell's highest filled orbital is 90% on S and 10% on Zn, counting only what lies within spheres about the atoms.", "No self-trapped hole was found. Held on a pair of S that were 3.40 Å apart, it costs 0.19 eV more than a free hole at the valence-band top, and is on the verge of spreading out. So the trapping energy is given as 0. A large polaron, wider than the cell, isn't ruled out."]}, "run_times": {"this_property": ["Our DFT code, r²SCAN single point, 2 runs (10 atoms): 4 s (48 k-points) and 12 s (192 k-points) on 4 vCPUs.", "Our DFT code, r²SCAN single point with band energies, 3 runs (10 atoms, 48 k-points): from 10 s (bands at 54 k-points) to 14 s (bands at 119 k-points) on 4 vCPUs, summing to 37 s.", "Our DFT code, r²SCAN DFPT Γ-point phonons, permittivity and Born charges with their ground state (10 atoms, 84 k-points, further k-points of its own for the field's response): 5 s on one H100 GPU.", "pydefect, finite-size charge corrections, 5 runs: 2 to 3 s each on 4 vCPUs (Intel Xeon), summing to 12 s."]}}